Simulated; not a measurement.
{"material": "P6/mmm YB₂(10-11) on I4₁/amd WB(001)", "family": "joints between two conductors", "design": {"substrate": "WB", "film": "YB2", "fit": 1}, "method": "One abrupt interface between two stoichiometric slabs in vacuum, at 0 K, with the film strained to the substrate. Indices are on the axes of each space group's standard setting. Each crystal was relaxed beforehand in r²SCAN+rVV10 in VASP. The learned potential PET-MAD ranked its faces and endings, and with D3 chose the arrangement, and but for magnetic metals and some other magnets set the film's thinning and inner displacements and each slab's far face, which DFT holds as they are. r²SCAN+rVV10 in our DFT code (PAW, 480 eV, dipole correction) relaxed up to 6 Å on each side of the interface, and the same atoms of each slab alone, for up to three pairs of endings. The values are those of the pair with the highest work of separation less the cost of its two cuts, which is the potential's less what the bare slabs gain in DFT.", "check_against_measurements": {"summary": "The works were compared with published values for 30 pairs. The 6 pairs of solid elements, whose values rest on estimated surface energies, were 0.27 J/m² off (root mean square), but the 24 of a metal on a carbide, nitride or boride, mostly measured as liquid drops and then raised by 28% (the median by which the solid metals' calculated surface energies exceed their liquids' measured surface tensions), were 1.3 J/m² too high on average, and their differences hardly beat predicting none (1.15 against 1.26 J/m²). The work functions of 41 faces, nearly all of elements, were 0.31 eV off, and 0.11 eV too low on average. Works between other compounds, and the distance, are unchecked. About a fifth of the library was added after this comparison: most of its magnets, ordered alloys and semimetals, every crystal of over 24 atoms, and those with Pr, Nd or a noble gas.", "properties": {"work of separation": {"bar": "missed, with an error in a change of 1.18 J/m², against a bar of 0.45 and 1.44 for predicting no change", "least_change_taken_as_resolved": "1.45 J/m²"}, "contact potential": {"bar": "missed, with an error in a change of 0.41 eV, against a bar of 0.30 and 0.82 for predicting no change", "least_change_taken_as_resolved": "0.45 eV"}}}, "warnings": ["Nothing tests how far the two crystals would react in time, or whether this interface could be grown. Other faces, endings or oxygen contents can give very different values."], "substrate": {"formula": "WB", "space_group": "I4_1/amd", "lattice_lengths_A": [3.123, 3.123, 16.836], "face": "(001)", "cells_in_the_ending": 1, "outer_planes_before_relaxing": "B, W at 0.7 Å, W at 2.5 Å", "on_the_relaxed_bare_face": "each element's outermost atom lies at a depth of 0.0 Å for B and 0.5 Å for W", "bare_work_function_eV": 4.66}, "film": {"formula": "YB2", "space_group": "P6/mmm", "lattice_lengths_A": [3.296, 3.296, 3.86], "face": "(10-11)", "cells_in_the_ending": 1, "outer_planes_before_relaxing": "B, Y at 0.4 Å, B at 0.8 Å, B at 2.3 Å", "on_the_relaxed_bare_face": "each element's outermost atom lies at a depth of 0.0 Å for B and 0.0 Å for Y", "note": "The lattice lengths are the unstrained crystal's, and the bare levels the strained film's.", "bare_work_function_eV": 3.31}, "fit": "3 cells of YB₂(10-11) on 5 of WB(001), with [1-10-1] along [2-10], in 48.8 Å² and 114 atoms; the film is strained by +2.9% and −0.1% in the plane and −0.4% along its normal", "values": {"work_of_separation_J_per_m2": 3.3, "shortest_distance_across_A": 1.76, "contact_potential_eV": -1.35}, "standard_errors": {}, "definitions": {"work_of_separation_J_per_m2": "The energy to part the interface into two relaxed slabs, with the film still strained.", "shortest_distance_across_A": "The shortest distance between an atom of the substrate and one of the film.", "contact_potential_eV": "The film's work function less the substrate's, on the bare faces that join."}, "search": ["the learned potential PET-MAD, with D3's dispersion, relaxed 32 placings, and has a work of separation of 3.55 J/m² for this one", "WB ends, before relaxing and in one cell of its face, in B, W at 0.7 Å, W at 2.5 Å", "YB₂ ends, before relaxing and in one cell of its face, in B, Y at 0.4 Å, B at 0.8 Å, B at 2.3 Å"], "other_endings": [], "bonding": "shortest distance across 1.76 Å (B–B, the film's atom first); contacts within 1.17 times their covalent radii and 0.7 Å of both atoms' shortest: B–B 6.2 per nm² at 1.76–1.89 Å, Y–B 6.2 per nm² at 2.40–2.56 Å, B–W 8.2 per nm² at 2.42–2.71 Å, Y–W 6.2 per nm² at 2.93–3.09 Å", "structure": {"cell_A": [[3.123, 6.247, 0.0], [-6.247, 3.123, 0.0], [0.0, 0.0, 38.4]], "symbols": "B W W B B W W B B W W B B W W B B W W B B W W B B W W B B W W B B W W B B W W B B W W B B W W B B W W B B W W B B W W B B Y B B Y B B Y B B Y B B Y B B Y B B Y B B Y B B Y B B Y B B Y B B Y B B Y B B Y B B Y B B Y B B Y B B Y B", "substrate_atoms": 60, "positions_from_the_learned_potential_A": [[-1.56, 6.25, 6.79], [-3.12, 4.68, 7.27], [-1.56, 6.24, 9.09], [-0.0, 4.68, 9.73], [-1.56, 4.68, 10.81], [-3.13, 3.12, 11.51], [-1.55, 4.69, 13.27], [0.0, 6.25, 14.01], [0.03, 4.69, 15.04], [-1.56, 3.13, 15.67], [-0.06, 4.64, 17.5], [-1.56, 3.08, 17.84], [-4.69, 3.12, 6.79], [-3.12, 7.81, 7.27], [-4.69, 3.12, 9.09], [-0.0, 7.81, 9.73], [-1.56, 7.81, 10.81], [-3.13, 6.25, 11.51], [-1.57, 7.82, 13.31], [-3.14, 3.12, 13.98], [-0.03, 7.81, 15.04], [-1.59, 6.21, 15.72], [-0.01, 7.8, 17.42], [-1.49, 6.26, 18.05], [-4.69, 6.25, 6.79], [-0.0, 1.56, 7.27], [-4.69, 6.24, 9.09], [-3.13, 4.68, 9.73], [-4.69, 4.68, 10.81], [3.12, 6.25, 11.51], [-4.69, 4.67, 13.26], [-3.12, 6.24, 13.96], [-3.12, 4.67, 14.99], [-4.7, 3.19, 15.79], [-3.08, 4.77, 17.94], [-4.56, 3.05, 18.25], [1.56, 6.25, 6.79], [-0.0, 4.68, 7.27], [1.56, 6.24, 9.09], [-3.13, 7.81, 9.73], [1.56, 4.68, 10.81], [-0.0, 3.12, 11.51], [1.57, 4.7, 13.29], [-6.24, 3.13, 14.01], [-3.12, 7.81, 15.08], [-4.66, 6.19, 15.67], [-3.21, 7.88, 17.58], [1.54, 3.14, 17.82], [-1.56, 3.12, 6.79], [-0.0, 7.81, 7.27], [-1.56, 3.12, 9.09], [-0.0, 1.56, 9.73], [-1.56, 1.56, 10.81], [-0.0, 6.25, 11.51], [-1.57, 1.55, 13.28], [0.01, 3.13, 13.96], [-0.0, 1.57, 15.0], [1.59, 6.28, 15.75], [0.04, 1.47, 17.94], [1.44, 6.26, 18.14], [-4.05, 3.44, 31.61], [-0.07, 1.91, 31.61], [-2.32, 8.66, 31.18], [1.22, 3.25, 29.58], [-4.18, 3.82, 29.17], [-0.17, 2.22, 28.87], [0.19, 1.12, 27.3], [-2.06, 7.87, 26.93], [-4.31, 4.21, 26.55], [-3.94, 3.11, 25.02], [0.06, 1.53, 24.64], [-2.19, 8.28, 24.27], [1.29, 3.02, 22.77], [-4.09, 3.54, 22.37], [-0.1, 2.0, 22.0], [0.27, 0.97, 20.46], [1.19, 3.48, 20.14], [-4.34, 4.01, 19.76], [2.2, 5.52, 31.61], [-0.07, 7.11, 31.61], [0.81, 4.49, 31.18], [-1.9, 2.21, 29.58], [2.07, 5.9, 29.17], [-0.17, 7.43, 28.87], [0.19, 6.33, 27.3], [1.07, 3.71, 26.93], [1.94, 6.3, 26.55], [2.31, 5.19, 25.02], [0.06, 6.74, 24.64], [0.93, 4.13, 24.27], [-1.83, 1.98, 22.78], [2.18, 5.63, 22.35], [-0.07, 7.16, 22.01], [0.3, 6.04, 20.58], [-1.99, 2.36, 20.12], [2.16, 6.1, 19.72], [-0.92, 4.48, 31.61], [-3.19, 6.07, 31.61], [-2.32, 3.45, 31.18], [-1.9, 7.42, 29.58], [-1.05, 4.86, 29.17], [-3.3, 6.39, 28.87], [-2.93, 5.29, 27.3], [-2.06, 2.67, 26.93], [-1.18, 5.26, 26.55], [-0.81, 4.15, 25.02], [-3.07, 5.7, 24.64], [-2.19, 3.08, 24.27], [-1.82, 7.18, 22.77], [-0.98, 4.57, 22.34], [-3.22, 6.12, 21.99], [-2.86, 4.94, 20.42], [-1.92, 7.52, 20.17], [-1.12, 5.12, 19.62]], "relaxed_positions_A": [[-1.56, 6.25, 6.79], [-3.12, 4.68, 7.27], [-1.56, 6.24, 9.09], [-0.0, 4.68, 9.73], [-1.56, 4.68, 10.81], [-3.13, 3.12, 11.51], [-1.56, 4.7, 13.27], [-0.01, 6.25, 14.0], [0.01, 4.68, 15.04], [-1.57, 3.12, 15.65], [-0.08, 4.67, 17.51], [-1.59, 3.09, 17.79], [-4.69, 3.12, 6.79], [-3.12, 7.81, 7.27], [-4.69, 3.12, 9.09], [-0.0, 7.81, 9.73], [-1.56, 7.81, 10.81], [-3.13, 6.25, 11.51], [-1.57, 7.81, 13.3], [-3.14, 3.12, 13.98], [-0.03, 7.81, 15.06], [-1.59, 6.22, 15.72], [-0.01, 7.79, 17.47], [-1.52, 6.25, 18.09], [-4.69, 6.25, 6.79], [-0.0, 1.56, 7.27], [-4.69, 6.24, 9.09], [-3.13, 4.68, 9.73], [-4.69, 4.68, 10.81], [3.12, 6.25, 11.51], [-4.69, 4.66, 13.26], [-3.12, 6.25, 13.96], [-3.12, 4.67, 15.02], [-4.7, 3.17, 15.77], [-3.12, 4.74, 17.72], [-4.6, 3.09, 18.2], [1.56, 6.25, 6.79], [-0.0, 4.68, 7.27], [1.56, 6.24, 9.09], [-3.13, 7.81, 9.73], [1.56, 4.68, 10.81], [-0.0, 3.12, 11.51], [1.57, 4.7, 13.28], [-6.24, 3.13, 14.01], [-3.12, 7.81, 15.07], [-4.68, 6.21, 15.64], [-3.18, 7.86, 17.55], [1.52, 3.15, 17.78], [-1.56, 3.12, 6.79], [-0.0, 7.81, 7.27], [-1.56, 3.12, 9.09], [-0.0, 1.56, 9.73], [-1.56, 1.56, 10.81], [-0.0, 6.25, 11.51], [-1.57, 1.54, 13.28], [0.0, 3.12, 13.94], [-0.01, 1.56, 15.02], [1.58, 6.27, 15.73], [0.01, 1.51, 17.82], [1.49, 6.22, 18.09], [-4.04, 3.6, 31.61], [-0.06, 2.07, 31.61], [-2.31, 8.82, 31.18], [1.23, 3.42, 29.59], [-4.17, 3.98, 29.17], [-0.16, 2.39, 28.88], [0.2, 1.29, 27.3], [-2.05, 8.04, 26.93], [-4.3, 4.38, 26.55], [-3.93, 3.27, 25.03], [0.07, 1.69, 24.65], [-2.19, 8.46, 24.27], [1.3, 3.2, 22.76], [-4.09, 3.72, 22.35], [-0.1, 2.18, 22.0], [0.26, 1.1, 20.42], [1.2, 3.61, 20.11], [-4.33, 4.13, 19.73], [2.21, 5.68, 31.61], [-0.06, 7.27, 31.61], [0.82, 4.65, 31.18], [-1.89, 2.37, 29.59], [2.08, 6.06, 29.17], [-0.16, 7.59, 28.88], [0.2, 6.49, 27.3], [1.08, 3.87, 26.93], [1.95, 6.46, 26.55], [2.32, 5.35, 25.03], [0.07, 6.9, 24.65], [0.94, 4.29, 24.27], [-1.82, 2.16, 22.79], [2.19, 5.81, 22.33], [-0.06, 7.35, 22.04], [0.32, 6.25, 20.57], [-1.97, 2.54, 20.12], [2.08, 6.26, 19.75], [-0.92, 4.64, 31.61], [-3.18, 6.23, 31.61], [-2.31, 3.61, 31.18], [-1.89, 7.58, 29.59], [-1.04, 5.02, 29.17], [-3.29, 6.55, 28.88], [-2.92, 5.45, 27.3], [-2.05, 2.83, 26.93], [-1.17, 5.42, 26.55], [-0.8, 4.31, 25.03], [-3.06, 5.86, 24.65], [-2.19, 3.26, 24.27], [-1.82, 7.35, 22.79], [-0.97, 4.76, 22.32], [-3.23, 6.32, 22.0], [-2.84, 5.06, 20.4], [-1.89, 7.69, 20.17], [-1.06, 5.27, 19.64]], "largest_force_eV_per_A": 0.043}, "run_times": ["structure search with the learned potential PET-MAD and D3 (114 atoms): 138 s on 16 vCPUs (AMD EPYC).", "r²SCAN+rVV10 relaxation of a slab in our DFT code, 3 runs (54 to 114 atoms): 37 to 588 s each on 16 vCPUs (Intel Xeon).", "r²SCAN+rVV10 single point of a slab in our DFT code, 3 runs (54 to 114 atoms): 59 to 611 s each on 16 vCPUs (Intel Xeon)."]}